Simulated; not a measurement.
{"what": "Modifying a surface, as before an etch: added O, on bare Ir(100)", "coverage": "32 O atoms in the cell, which is 27.2 per nm², or 2 for each (1×1) cell of the unreconstructed face", "series": "The coverage changes, through 1, 4, 8, 12, 16, 24 and 32 in the cell.", "method": "Plane-wave PAW DFT in our DFT code, with a smooth cutoff centred on 570 eV, a Γ-centred 3×3 mesh, a dipole correction, and Gaussian smearing of 0.2 eV, extrapolated to zero. Slabs and gases were relaxed in r²SCAN+rVV10. RPBE and rev-vdW-DF2 are single points on the r²SCAN+rVV10 structures and lattice, and of those only rev-vdW-DF2 has dispersion. The cell keeps the untreated lattice, so a modified layer can be strained. Energies have no zero-point, thermal or spin–orbit terms, and none is a barrier. Each slab's energy had a search for lower electronic states, spin-polarised ones included. Each gas is the lowest of a few shapes, in each functional's own lowest spin, which needn't be the measured ground state.", "starting_surface": "Ir₈₀, over 117.6 Å². The slab was cut from the bulk crystal, with 5 atomic layers. The lowest 2 are held at the bulk's places. It lacks any reconstruction that needs a larger cell or another number of atoms, which the real clean face can have.", "search": "Basin hopping with short anneals, on the learned potentials PET-MAD-XS and PET-MAD-S (1.6), which have no spin, tried 30,463 structures, with the added atoms on the surface, in its bonds and beneath it. From the lowest, 200 more were tried on another learned potential. The lowest structures on like materials and at a neighbouring coverage (after a further search) were also tried here, first on a learned potential. The surface's own atoms could move, but none was added or lost. A structure didn't count if a molecule had come off, if two like added atoms had bonded, if one lay among the held atoms, or if it stood over 6 Å above the starting top. DFT calculated 21 of them and relaxed 7, with PET-MAD-S choosing the optimiser's steps. DFT ranked them without spin, apart from the few that had a search for lower states, and then tried 5 of the others again with spin. The lowest in this cell needn't be the real surface's form, nor one that it can reach.", "known_errors": "This kind's check against measurements passed for structures, and missed for energies and levels. In r²SCAN+rVV10, 25 bond lengths of adatoms on metals, Si and Ge were off by a mean 1.3% (0.03 Å), and the commonest site was right in all 30 layers, though for I on Ni(100) the lowest structure was a rebuilt one, and not the measured overlayer. It overbound H, O, Cl and I on metals by a mean 12% of the bond to the free atom (0.41 eV in 14 cases, against a mark of 8%), and by 28% in the four with a halogen. On those 14, rev-vdW-DF2 erred by 12% and RPBE by 5%. They take the lowest calculated coverage, which can be below the measured one. In r²SCAN+rVV10, eight changes of a work function, ionisation energy or electron affinity were off by a mean 38% (0.51 eV, against a mark of 25%), and 11 of 12 measured signs were right. The largest error was 87% (2.6 eV), for O on diamond, where the search found a rebuilt layer that the real surface needn't have. Against nine measured enthalpies of reactions among main-group gases, the bare electronic energies were off by a mean 2% (0.16 eV) in r²SCAN+rVV10, 8% in RPBE, 5% in rev-vdW-DF2 and 2% in HSE06. Against four of tungsten's fluorides, which also lack spin–orbit coupling, r²SCAN+rVV10 overbound by a mean 7% (0.9 eV). Removal energies haven't been checked against measurements, and aren't etch rates. They can jump by several eV between coverages, with how well the hole heals. Of about 1,600 whose remaining atoms another calculation also reached, a fifth were over 10% lower with the rest in its lowest known form. RPBE's removal energies can be far below the others'. In one test each on Si, TiN and HfO₂, relaxing the slabs in RPBE at its own volume raised them by 1, 5 and 19% (up to 0.65 eV), which closed under a fifth of that difference. A second search, twice as hard and from another seed, ended over 0.05 eV a cell above or below the first in 3 of 78 plain overlayers, and in 33 of 76 rebuilt layers. Those 33 differed by a median 3% of the mean reaction energy (0.04 eV), and four by over 10%. On the same structures and one k-point, VASP differed from our DFT code by a mean 0.7% in both 173 reaction energies (0.01 eV) and 100 removal energies (0.03 eV). Lower structures can still have been missed. A rebuilt layer's shift of levels depends on the structure that its search ended in, which all the methods share. In 76 such layers a second search moved it by a mean 22% (0.24 eV) in r²SCAN+rVV10, and by up to 2 eV, with a change of sign. It moved 78 plain overlayers' shifts by a mean 4%, and seven of those by 0.05 to 0.5 eV.", "lowest_structure_in_r²SCAN+rVV10": "Back bonds broken in the cell: 68. Added atoms that lie beneath a neighbour: 16. Atoms other than H, N, O, S and halogens that lie over 1.2 Å from the starting places that they best match: 12 Ir (up to 3.9 Å; 12 lifted by over 1.5 Å, and at most 2.8). With so many moved, another matching of the atoms could give far fewer broken and new bonds.", "reaction_energies_eV (negative is downhill)": [{"reaction": "1/2 O₂(g) → O(surface)", "mean_from_the_starting_surface": {"r²SCAN+rVV10": -1.37, "RPBE": -0.86, "rev-vdW-DF2": -1.33}, "methods_on_its_sign": "they agree", "mean_from_24_to_32_in_the_cell": {"r²SCAN+rVV10": -1.23, "RPBE": -0.86, "rev-vdW-DF2": -1.31}}, {"reaction": "O(g) → O(surface)", "mean_from_the_starting_surface": {"r²SCAN+rVV10": -4.2, "RPBE": -3.76, "rev-vdW-DF2": -4.41}, "methods_on_its_sign": "they agree"}, {"reaction": "H₂O(g) → O(surface) + H₂(g)", "mean_from_the_starting_surface": {"r²SCAN+rVV10": 1.11, "RPBE": 1.5, "rev-vdW-DF2": 1.09}, "methods_on_its_sign": "they agree"}], "taking_off_an_atom": {"about": "The energy to take one atom of the surface into the gas, alone or with ligands from within 5 Å. PET-MAD-S ranked up to 12 unlike atoms that have enough within that reach, mostly with only their own and the nearest others, and DFT relaxed what the easiest of those left behind. That had no further search, so each value is an upper bound on its reaction's energy in this cell. A lone atom was taken from a modified site. Bonds and moves are net changes, since a like atom can drop into the hole. Only these products were tried.", "from_this_surface": [{"leaves_as": "Ir(g)", "its_unpaired_electrons_in_r²SCAN+rVV10": 3, "energy_eV": {"r²SCAN+rVV10": 7.74, "RPBE": 5.73, "rev-vdW-DF2": 7.49}, "methods_on_the_sign": "they agree", "bonds_cut": {"Ir–Ir": 5, "Ir–O": 4}, "atoms_tried": 3, "largest_move_of_the_rest_Å": 0.29}, {"leaves_as": "IrO₂(g)", "its_unpaired_electrons_in_r²SCAN+rVV10": 1, "energy_eV": {"r²SCAN+rVV10": 5.89, "RPBE": 2.96, "rev-vdW-DF2": 5.3}, "methods_on_the_sign": "they agree", "bonds_cut": {"Ir–Ir": 2, "Ir–O": 4}, "its_ligands": "It had 2 of its 2 ligands already.", "atoms_tried": 3, "largest_move_of_the_rest_Å": 0.46}, {"leaves_as": "IrO₃(g)", "its_unpaired_electrons_in_r²SCAN+rVV10": 1, "energy_eV": {"r²SCAN+rVV10": 5.96, "RPBE": 2.5, "rev-vdW-DF2": 5.25}, "methods_on_the_sign": "they agree", "bonds_cut": {"Ir–Ir": 2, "Ir–O": 5}, "net_bonds_gained_by_the_rest": {"Ir–Ir": 1}, "its_ligands": "It had 3 of its 3 ligands already.", "atoms_tried": 3, "largest_move_of_the_rest_Å": 0.54}], "from_the_starting_surface": [{"leaves_as": "Ir(g)", "its_unpaired_electrons_in_r²SCAN+rVV10": 3, "energy_eV": {"r²SCAN+rVV10": 8.32, "RPBE": 7.08, "rev-vdW-DF2": 8.44}, "methods_on_the_sign": "they agree", "bonds_cut": {"Ir–Ir": 8}, "atoms_tried": 1, "largest_move_of_the_rest_Å": 0.06}]}, "the_modified_layer": {"about": "All in r²SCAN+rVV10, as means over each group. For the surface's own atoms, two numbers are the values before and after the modification. Bonds are judged by distance. A back bond joins two of the starting surface's atoms, other than H and terminal groups, and counts as broken once it's 25% longer or another atom has gone into it. ICOHP (more negative for a stronger covalent bond, and not a bond energy) and the bond order ICOBI come from our DFT code's own, still provisional projection, and compare only between bonds of the same elements. Bader's charges are left out where their basins are in doubt. Löwdin's depend on the projection, and show only trends.", "added_atoms": [{"atoms": "16 O, bonded to 3 Ir, with at least one of those over 0.6 Å above it", "height_over_those_Å": 0.15, "Bader_charge_e": -0.9, "Löwdin_charge_e": -0.66, "O–Ir": {"length_Å": 1.971, "ICOHP_eV": -4.06, "ICOBI": 0.46}}, {"atoms": "16 O, bonded to 2 Ir", "height_over_those_Å": 0.63, "Bader_charge_e": -0.81, "Löwdin_charge_e": -0.59, "O–Ir": {"length_Å": 1.865, "ICOHP_eV": -5.78, "ICOBI": 0.68}}], "lowest_and_highest_added_atom_over_the_starting_top_Å": [0.11, 2.81], "mean_distance_to_the_nearest_like_added_atom_Å": {"O": 2.64}, "the_surface's_atoms": [{"atoms": "16 Ir, bonded to 1 O of the added atoms", "rise_Å": -0.05, "Bader_charge_e": [0.08, 0.28], "change_of_Löwdin_charge_e": 0.14, "back_bonds_an_atom": {"before": 12.0, "kept": 9.0, "broken": 3.0}, "kept_back_bonds": {"to": "Ir", "length_Å": [2.712, 2.711], "ICOHP_eV": [-1.4, -1.43], "ICOBI": [0.219, 0.24]}}, {"atoms": "4 Ir, bonded to 4 O of the added atoms", "rise_Å": 0.18, "Bader_charge_e": [-0.06, 1.2], "change_of_Löwdin_charge_e": 0.89, "back_bonds_an_atom": {"before": 8.0, "kept": 5.0, "broken": 3.0}, "kept_back_bonds": {"to": "Ir", "length_Å": [2.65, 2.77], "ICOHP_eV": [-1.57, -0.96], "ICOBI": [0.284, 0.204]}}, {"atoms": "12 lifted Ir, bonded to 4 O of the added atoms", "rise_Å": 1.98, "Bader_charge_e": [-0.06, 1.47], "change_of_Löwdin_charge_e": 1.08, "back_bonds_an_atom": {"before": 8.0, "kept": 1.7, "broken": 6.3}, "kept_back_bonds": {"to": "Ir", "length_Å": [2.711, 2.687], "ICOHP_eV": [-1.69, -1.57], "ICOBI": [0.319, 0.287]}}], "broken_back_bonds_in_the_cell": 68}, "levels_eV": {"work_function_before_and_after": {"r²SCAN+rVV10": [5.73, 5.75], "RPBE": [5.4, 5.4], "rev-vdW-DF2": [5.8, 5.8]}, "its_change": {"r²SCAN+rVV10": 0.02, "RPBE": 0.0, "rev-vdW-DF2": 0.0}}, "other_structures": {"others_that_r²SCAN+rVV10_relaxed_to_within_0.01_to_0.2_eV_a_cell": 1, "some_with_other_sites_or_bonds (which needn't be the next lowest)": [{"r²SCAN+rVV10_energy_above_this_one_eV_a_cell": 0.51, "added_atoms": "16 O bonded to 3 Ir; 16 O bonded to 3 Ir, with at least one of those over 0.6 Å above it. Broken bonds of the surface's own: 80."}, {"r²SCAN+rVV10_energy_above_this_one_eV_a_cell": 3.06, "added_atoms": "16 O bonded to 3 Ir; 16 O bonded to 4 Ir, with at least one of those over 0.6 Å above it. Broken bonds of the surface's own: 72. New ones: 10."}]}, "structure": {"about": "Relaxed in r²SCAN+rVV10, in Cartesian Å, and without its 32 deepest atoms.", "cell": [[10.844, 0.0, 0.0], [0.0, 10.844, 0.0], [0.0, 0.0, 27.0]], "added": ["O 8.21 10.84 12.40", "O 2.79 10.84 12.40", "O 8.21 5.42 12.40", "O 10.77 8.14 12.40", "O 2.78 5.42 12.40", "O 5.35 8.14 12.40", "O 10.77 2.71 12.40", "O 5.35 2.71 12.40", "O 5.44 5.49 12.37", "O 0.02 5.49 12.37", "O 5.44 0.07 12.37", "O 0.02 0.07 12.37", "O 2.69 8.06 12.37", "O 2.69 2.64 12.37", "O 8.12 2.64 12.37", "O 8.11 8.06 12.37", "O 0.04 8.17 9.70", "O 8.09 10.81 9.70", "O 5.46 8.17 9.70", "O 0.04 2.75 9.70", "O 2.67 10.81 9.70", "O 5.46 2.75 9.70", "O 8.09 5.38 9.70", "O 2.67 5.38 9.70", "O 5.46 5.39 9.69", "O 8.09 8.17 9.69", "O 0.04 5.39 9.69", "O 8.09 2.74 9.69", "O 2.67 2.74 9.69", "O 5.46 10.81 9.69", "O 0.04 10.81 9.69", "O 2.67 8.17 9.69"], "others": ["Ir 4.07 6.78 12.36", "Ir 4.07 1.36 12.36", "Ir 9.49 6.78 12.36", "Ir 9.49 1.36 12.36", "Ir 5.51 4.08 11.16", "Ir 5.51 9.51 11.16", "Ir 0.09 4.08 11.16", "Ir 0.09 9.51 11.16", "Ir 8.04 4.05 11.16", "Ir 8.04 9.47 11.16", "Ir 2.62 4.05 11.16", "Ir 2.62 9.47 11.16", "Ir 9.49 1.36 9.76", "Ir 4.07 1.36 9.76", "Ir 9.49 6.78 9.76", "Ir 4.07 6.78 9.76", "Ir 5.44 8.15 7.73", "Ir 0.02 8.15 7.73", "Ir 8.12 5.41 7.73", "Ir 5.44 2.73 7.73", "Ir 8.12 10.83 7.73", "Ir 2.69 5.41 7.73", "Ir 0.02 2.73 7.73", "Ir 2.69 10.83 7.73", "Ir 5.44 5.40 7.72", "Ir 0.02 5.40 7.72", "Ir 5.44 10.83 7.72", "Ir 8.11 2.73 7.72", "Ir 2.69 8.15 7.72", "Ir 0.02 10.83 7.72", "Ir 2.69 2.73 7.72", "Ir 8.11 8.15 7.72", "Ir 6.78 4.07 5.87", "Ir 6.78 9.49 5.87", "Ir 1.36 4.07 5.87", "Ir 1.36 9.49 5.87", "Ir 6.78 6.78 5.85", "Ir 6.78 1.36 5.85", "Ir 1.36 6.78 5.85", "Ir 1.36 1.36 5.85", "Ir 4.07 4.07 5.83", "Ir 4.07 9.49 5.83", "Ir 9.49 4.07 5.83", "Ir 9.49 9.49 5.83", "Ir 4.07 6.78 5.83", "Ir 4.07 1.36 5.83", "Ir 9.49 6.78 5.83", "Ir 9.49 1.36 5.83"]}, "run_times": ["r²SCAN+rVV10 relaxation of the starting surface in our DFT code, with other functionals' single points (80 atoms): 6,289 s on 16 vCPUs (Intel Xeon).", "r²SCAN+rVV10 relaxations of a gas in our DFT code, with other functionals' single points, 7 runs (1 to 4 atoms): 29 to 1,806 s each on 8 vCPUs (AMD EPYC).", "r²SCAN+rVV10 relaxations with the treatment undone, in our DFT code (80 atoms): 222 s on 32 vCPUs (AMD EPYC).", "r²SCAN+rVV10 relaxations of the surfaces that products leave behind, in our DFT code, with other functionals' single points, 2 runs (79 to 108 atoms): 1,375 to 24,421 s each on 32 vCPUs (Intel Xeon).", "basin hopping on the learned potentials PET-MAD-XS and PET-MAD-S (1.6), 3 runs (112 atoms): 2,547 to 3,359 s each on 16 vCPUs (AMD EPYC, Intel Xeon).", "random changes to structures, with no calculation: 11 s on 4 vCPUs (AMD EPYC).", "relaxations with a learned potential, and not DFT, 3 runs (112 atoms): 1 to 28 s each on one shared H100.", "r²SCAN+rVV10 relaxations of a coverage's candidates in our DFT code, with other functionals' single points, 3 runs (112 atoms): 4,190 to 14,278 s each on 32 vCPUs (AMD EPYC, AMD EPYC 9755, Intel Xeon)."]}